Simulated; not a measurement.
{"formula": "CeMo2Si2C", "space_group": "P4/mmm", "property": "magnetic moments under pressure", "method": {"name": "r²SCAN, from cells of slightly less and more volume with the shape and atoms relaxed, at 0 K", "program": "dft", "known_error": "In our tests of r²SCAN on three strongly magnetic metals, the net moment's fall with pressure was within 12% of the measured one in two of them, but three times too small in YFe₂, and in 29 crystals whose d ln m/d ln V was 1 or more, another meta-GGA found no magnetic order in half, and typically differed by a factor of two in the rest."}, "notes": ["The remaining notes are on the crystal's structure and ground state.", "r²SCAN leaves the 4f electron of trivalent Ce at the Fermi level, which can make an insulator a metal. A partly filled 4f shell has several states in r²SCAN, and a calculation can end in one that is up to 0.1 eV per atom above the lowest.", "r²SCAN can give a metal moments that are too large, or that the real one lacks, and can choose the wrong order."], "structure": {"cell": {"a": 4.218, "c": 5.357}, "sites": [["Ce", "1a", 0, 0, 0], ["Mo", "2e", 0, 0.5, 0.5], ["Si", "2h", 0.5, 0.5, 0.2215], ["C", "1b", 0, 0, 0.5]], "relaxed_in": "r²SCAN", "starting_structure": "a calculated one from the Materials Project"}, "values": {"log_moment_slope_with_log_volume": 2.27, "hydrostatic_bulk_modulus_GPa": 174}, "ground_state": {"method": "r²SCAN", "program": "dft", "energy_above_hull_meV_per_atom": 0, "magnetic_order": "antiferromagnetic"}, "notes_on_the_results": {"notes": ["With 2% less and more volume (steps of 0.02 in ln V), and the shape and atoms relaxed, in the same magnetic order, the pressure changes by +3.64 and −3.34 GPa, which is a bulk modulus of 174 GPa. Each 1% of volume changes a by 0.29% and c by 0.43%.", "The integral of the spin density's size, which is 0.16 μB per atom, changes by −4.97% when squeezed and by +4.11% when stretched, so d ln m/d ln V is 2.27."]}, "run_times": {"this_property": ["r²SCAN relaxation in a fixed cell, 5 runs (12 atoms, 432 k-points, spin-polarised): from 53 s (1 step) to 91 s (3 steps) on 16 vCPUs (AMD EPYC), summing to 5.7 min."]}}